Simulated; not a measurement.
{"formula": "Ba2RuAuN", "space_group": "P4/mmm", "property": "electric field gradients and quadrupole couplings", "method": {"name": "r²SCAN+rVV10", "program": "dft", "known_error": "These runs use's own PAW data, which differ from the ground state's."}, "notes": ["The gradients are for atoms at rest. Vzz is the tensor's principal value of largest size. A coupling is the size of eQVzz/h, for the isotope's tabulated quadrupole moment Q (Stone, IAEA, INDC(NDS)-0833, 2021).", "Spin–orbit coupling is left out, which can move the gradients at and beside Au. In our tests it moved some heavy elements' by next to nothing, and Bi's in Bi₂Se₃ by over half."], "caution": "Some of these results are doubtful; see the notes after them.", "structure": {"cell": {"a": 5.701, "c": 3.779}, "sites": [["Ba", "2e", 0, 0.5, 0.5], ["Ru", "1a", 0, 0, 0], ["Au", "1c", 0.5, 0.5, 0], ["N", "1b", 0, 0, 0.5]], "relaxed_in": "r²SCAN+rVV10", "starting_structure": "a calculated one from the Alexandria database"}, "values": {"sites": {"Ba": {"Vzz_1e21_V_per_m2": -21.6, "asymmetry": 0.09, "isotope": "137Ba", "quadrupole_coupling_size_MHz": 123, "highest_NQR_line_MHz": 61.7}, "Ru": {"Vzz_1e21_V_per_m2": -25.5, "asymmetry": 0.0, "isotope": "101Ru", "quadrupole_coupling_size_MHz": 284, "highest_NQR_line_MHz": 85.2}, "Au": {"Vzz_1e21_V_per_m2": 2.56, "asymmetry": 0.0, "Vzz_axis": "along c (towards a neighbouring Au)", "isotope": "197Au", "quadrupole_coupling_size_MHz": 33.8, "highest_NQR_line_MHz": 16.9}, "N": {"Vzz_1e21_V_per_m2": -5.83, "asymmetry": 0.0, "isotope": "14N", "quadrupole_coupling_size_MHz": 2.88, "highest_NQR_line_MHz": 2.16}}}, "ground_state": {"method": "r²SCAN+rVV10", "program": "dft", "energy_above_hull_meV_per_atom": 51, "magnetic_order": "none"}, "notes_on_the_results": {"notes": ["At Au, a coarser mesh of k-points changes the gradient by 8%.", "By Löwdin's projections in the DFT code, Au's d orbitals hold 9.73 electrons, and dxy + dx²−y² − (dxz + dyz)/2 − dz² is 0.00, with z along the axis of Vzz. These counts move charge from anions to cations, so they compare only between sites with like neighbours, and to about 0.03 electron. A positive imbalance makes Vzz more positive, but uneven p orbitals, which aren't counted, often outweigh it.", "The gradient at Au is less sure than the known error says. Those of linear gold(I) were 11 to 38% too small, and those of square-planar gold(III) up to 1.9 mm/s off, most of all where the measured one is near zero.", "At Ba, Ru and N, a coarser mesh of k-points may change the gradient by up to a quarter, or by 0.04 × 10²¹ V/m² where it is small."]}, "run_times": {"this_property": ["r²SCAN+rVV10 single point with electric field gradients (5 atoms, 3,000 k-points): 31 s on 4 vCPUs (Intel Xeon).", "r²SCAN+rVV10 single point with electric field gradients on a coarser k-mesh as a check (5 atoms, 1,536 k-points): 19 s on 4 vCPUs (Intel Xeon).", "r²SCAN+rVV10 single point (5 atoms, 648 k-points): 15 s on 4 vCPUs (AMD EPYC).", "Together these used 4.3 vCPU-minutes."]}}